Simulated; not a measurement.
{"formula": "CdSiP2", "space_group": "I-42d", "property": "barrier to an ion's migration", "of": {"ion": "Cd", "charge": 2, "mechanism": "interstitial", "path": "the easiest"}, "method": {"name": "r²SCAN in a supercell, on paths from nudged elastic bands in the learned potential PET-MAD", "program": "The DFT code, with UPET 0.3.1 and ASE 3.30 for the paths", "known_error": "For insulators' own interstitials we have compared only four barriers with measurements, and plain r²SCAN was 0.2 to 0.4 eV too low for F in three fluorites, and 0.06 for Ag in AgBr."}, "notes": ["The barrier is the least energy, above the lowest form of one isolated interstitial, at which the hops that were found join into an endless path. The energy to make the interstitial, its binding to other defects, and zero-point motion are left out.", "The supercell has 64 atoms and repeats every 11.4 Å, with the crystal's lattice held. The interstitial is made by adding Cd²⁺, against a uniform background charge, so no polaron goes with it.", "The potential's own figures, the hops' lengths and the size corrections come from structures that the learned potential PET-MAD relaxed and DFT didn't. The potential was trained on r²SCAN, and has no notion of charge.", "Each energy has its own size correction, for the strain between the defect and its periodic copies, which the potential finds in a cell of 320 atoms.", "Fixed settings of the search for hops, unless a run says otherwise: BFGS relaxes the defect's forms to 0.015 eV/Å or for 150 steps, whichever comes first. Each hop is first relaxed halfway along, in up to 5 of the roomiest ways past the atoms in between. Only hops that may bear on a barrier, and a few more, get a band, by one of those ways. Another way gets one only if its middle lies below that band's top, so a lower way can be missed. A band starts with 5 to 9 images between its ends, and has springs of 1 eV/Å² and the improved tangent. FIRE moves it to 0.3 eV/Å or for 25 steps, and then, with its top image climbing and looser limits for the others, to 0.04 eV/Å or for 80 steps. A band that passes a resting place is split there. A top image that hasn't settled is then moved on its own, by BFGS. A hop is given up if its ends relax to other places, if over 0.12 eV/Å is left on its top image, or if an atom jumps over 2.2 Å between images. In a larger cell BFGS relaxes each form and saddle to 0.01 eV/Å or for 110 steps, with a saddle kept from moving along its band. Any band still running 120 minutes into the search is stopped, and so is any relaxation at 180 minutes.", "Fixed settings of DFT's correction of a hop: it takes up to 10 quasi-Newton steps, which start from the potential's force constants and move no atom over 0.2 Å. They end once the next is predicted to change the energy by under 0.02 eV, or 0.06 after the last that is allowed, and that change is added. A saddle whose first forces reach 0.15 eV/Å (rms) is also tested by a step off it, if any step is left.", "The remaining notes are on the crystal's structure and ground state.", "The gap in r²SCAN is typically 20 to 30% too narrow, by our tests."], "caution": "Some of these results are doubtful; see the notes after them.", "structure": {"cell": {"a": 5.694, "c": 10.482}, "sites": [["Cd", "4a", 0, 0, 0], ["Si", "4b", 0, 0, 0.5], ["P", "8d", 0.2962, 0.25, 0.125]], "relaxed_in": "r²SCAN", "starting_structure": "a calculated one from the Open Quantum Materials Database"}, "values": {"barrier_eV": 0.17, "path_crosses_the_crystal": "in all three directions", "hops_calculated_in_DFT": [{"between": "form A and form B", "atoms_move_by_Å": [1.44, 1.37], "saddle_above_the_lowest_form_eV": 0.13}, {"between": "form A and form B", "atoms_move_by_Å": [1.52, 1.42], "saddle_above_the_lowest_form_eV": 0.14}, {"between": "form B and form C", "atoms_move_by_Å": [1.52, 0.77], "saddle_above_the_lowest_form_eV": 0.17}, {"between": "form B and form C", "atoms_move_by_Å": [1.44, 0.78], "saddle_above_the_lowest_form_eV": 0.2}], "energy_above_the_lowest_form_eV": {"form A": 0.0, "form B": 0.12, "form C": 0.15}, "neighbours_of_the_ion_that_moves_farthest": {"at_the_limiting_saddle": "3 P at 2.41 to 2.67 Å and 2 Si at 3.25 to 3.65 Å", "nearest_other_atom_there": "Cd at 2.65 Å", "nearest_P_there_had_they_not_moved": "2.12 to 2.62 Å"}, "size_correction_in_the_barrier_eV": 0.04, "by_the_learned_potential_alone": {"barrier_eV": 0.19, "energies_along_the_limiting_hop_without_size_correction_eV": [0.03, 0.06, 0.11, 0.15, 0.16, 0.15, 0.14], "limiting_hop_bows_by_Å": 0.0}}, "ground_state": {"method": "r²SCAN", "program": "dft", "energy_above_hull_meV_per_atom": 0, "magnetic_order": "none"}, "notes_on_the_results": {"notes": ["As the potential relaxes it, without DFT, the interstitial can rest in several forms. Form A is at (0.50, 0.00, 0.55), with 4 P at 2.46 to 2.62 Å and 3 Si at 3.01 to 3.22 Å. Form B, which is 0.07 eV higher, is a pair of Cd atoms 2.74 Å apart, in place of one on a site of Cd. Form C, which is 0.17 eV higher, is at (0.25, 0.34, 0.37), with 5 P at 2.64 to 2.96 Å and 2 Si at 2.85 Å.", "For the interstitial, DFT's energy is that of a structure which the potential relaxed and DFT didn't, since DFT's forces on it were already small.", "On the potential's interstitial and saddle, r²SCAN found forces of 0.07 eV/Å (rms). Relaxing the saddle in r²SCAN moved atoms by up to 0.15 Å. That took 1 step for the saddle.", "In the supercell the potential has 0.15 eV for the saddle that limits its own easiest path, and on the same structures, with no atom moved, a second potential, PET-OMat, has 0.07 eV.", "The search follows a limited number of forms and hops, and can miss a lower path. Of 7 candidate hops, 5 were followed to a saddle, and 1 of those proved to be several hops in a row."]}, "run_times": {"this_property": ["The learned potential PET-MAD, relaxations and nudged elastic bands for an interstitial's hops, then single points of the smaller cell in PET-OMat (65 atoms, at least 5 paths, minima and saddles relaxed again with 321 atoms): 2.3 min on 16 vCPUs (AMD EPYC).", "The learned potential PET-MAD, finite-difference Hessian to precondition DFT's steps, 7 runs (65 atoms): 59 to 64 s each on 4 vCPUs (AMD EPYC), summing to 7.2 min.", "r²SCAN single point, 13 runs (65 atoms, 1 k-point, charged cell): 18 to 49 s each on 4 vCPUs, summing to 5.6 min.", "Together these used 88 vCPU-minutes."]}}